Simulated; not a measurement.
{"formula": "Ag2NiF6", "space_group": "P4_2/mnm", "property": "plasma frequency and Fermi velocity", "method": {"name": "r²SCAN+U (U = 2.4 eV on Ni)", "program": "The DFT code and BoltzTraP2 26.3.1", "known_error": "In our tests on 28 metals, its plasma frequencies missed the measured ones by 13% in the median and were mostly too high, most of all in the magnets Fe and FeSn, at 1.7 and 2.6 times the measured."}, "notes": ["BoltzTraP2 interpolated the bands from 228 irreducible k-points. The sums over the Fermi surface are at 300 K, without spin–orbit coupling. The plasma frequency is Drude's, unscreened. All electrons are taken to have one mean free path λ, which isn't calculated. Correlations that make electrons heavier are left out.", "These figures depend on the U, and this method can leave a real Mott insulator metallic.", "These are the figures of the magnetic order that is given, and can change much with that order.", "The remaining notes are on the crystal's structure and ground state.", "r²SCAN+U can choose the wrong magnetic order, or give one to a crystal that really has none."], "caution": "Some of these results are doubtful; see the notes after them.", "values": {"plasma_frequency_eV": 0.25, "rms_fermi_velocity_1e5_m_per_s": 1.07, "resistivity_times_mean_free_path_1e-16_ohm_m2": 982, "lowest_plasma_frequency_eV": 0.21, "highest_plasma_frequency_eV": 0.27, "resistivity_times_mean_free_path_along_best_axis_1e-16_ohm_m2": 936, "resistivity_times_mean_free_path_along_worst_axis_1e-16_ohm_m2": null, "spin_polarisation_of_current_percent": 100}, "structure": {"cell": {"a": 4.803, "c": 10.381}, "sites": [["Ag", "4e", 0, 0, 0.3365], ["Ni", "2a", 0, 0, 0], ["F", "4f", 0.2819, 0.2819, 0], ["F", "8j", 0.3067, 0.3067, 0.3503]], "relaxed_in": "r²SCAN+U (U = 2.4 eV on Ni)", "starting_structure": "a calculated one from the Alexandria database"}, "ground_state": {"method": "r²SCAN+U", "program": "dft", "energy_above_hull_meV_per_atom": 50, "magnetic_order": "ferrimagnetic", "kind_of_order_is_decided_in_this_method": false}, "notes_on_the_results": {"notes": ["The plasma frequency is 0.27 eV in the ab plane and 0.21 along c, with a root mean square of 0.25.", "The resistivity times λ is 936 × 10⁻¹⁶ Ω m² in the ab plane and 1100 along c, with a harmonic mean of 982. A product of over 999 isn't given as a value, since it is only rough, and the k-mesh's noise can make it far too low.", "The mean plasma frequency is 0.00 eV for the spin of the positive moments and 0.25 eV for the spin of the negative moments, which add in squares. In these sums the two spins have 0.00 and 0.03 states per eV and atom. With one relaxation time, the current's spin polarisation is 100%, in favour of the spin of the negative moments.", "In this method it has few carriers, whose number rests on a slight overlap of the bands, so these figures are only rough.", "The remaining notes are on the crystal's structure and ground state.", "The crystal comes out as a metal with its U, which suits insulators: a U favours moments, and an order of charges or orbitals that would open a gap can be missed."]}, "run_times": {"this_property": ["r²SCAN+U single point with band energies, 5 runs (18 atoms, 384 k-points, spin-polarised): from 20 s (bands at 40 k-points) to 64 s (bands at 320 k-points) on 16 vCPUs (AMD EPYC), summing to 3.2 min.", "BoltzTraP2, band interpolation and Boltzmann transport, 3 runs (18 atoms, 11 bands): from 3 s (40 irreducible k-points) to 4 s (228 irreducible k-points) on 4 vCPUs (Intel Xeon), summing to 10 s.", "Together these used 52 vCPU-minutes."]}}